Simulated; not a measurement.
{"formula": "La2ZnTiO6", "space_group": "R-3", "property": "band gap", "method": {"name": "HSE06, without phonons or spin–orbit coupling, but for the values that name the coupling", "program": "dft"}, "notes": ["Coordinates of k are in the reciprocal axes of the conventional cell."], "values": {"band_gap_eV": 4.85, "gap_type": "direct", "valence_top_at": "zone-boundary point k = (0.5, 0, 0.5)", "conduction_bottom_at": "zone-boundary point k = (0.5, 0, 0.5)", "least_direct_gap_eV": 4.85, "band_gap_with_spin_orbit_eV": 4.85}, "measured": ["Measured on La2TiZnO6 (P21/c): band gap 3.9 eV (powder, diffuse reflectance)."], "structure": {"cell": {"a": 5.623, "c": 13.456}, "sites": [["La", "6c", 0, 0, 0.2498], ["Zn", "3a", 0, 0, 0], ["Ti", "3b", 0, 0, 0.5], ["O", "18f", 0.0134, 0.432, 0.2485]], "relaxed_in": "r²SCAN", "starting_structure": "a calculated one from the Alexandria database"}, "ground_state": {"method": "r²SCAN", "program": "dft", "energy_above_hull_meV_per_atom": 10, "band_gap_eV": 3.45, "magnetic_order": "none"}, "notes_on_the_results": {"notes": ["The conduction bands are as low at the zone-boundary point k = (0, 0.5, 1), to within 0.01 eV.", "Spin–orbit coupling doesn't change the gap in r²SCAN on this structure, and so is taken not to change HSE06's.", "The remaining notes are on the crystal's structure and ground state.", "The crystal lies 10 meV per atom above another structure of this formula, a measured one (COD 2100561) in space group P2_1/c."], "on_the_method": {"known_error": "In our tests on 35 oxides of early transition metals to which it gave over 4 eV, HSE06's gap was always wider than the measured one, mostly an edge of absorption, by 1.0 eV on average."}}, "run_times": {"this_property": ["HSE06 single point with band energies (10 atoms, 50 k-points, bands at 3 k-points): 14 s on 16 vCPUs (AMD EPYC).", "r²SCAN+SOC single point with band energies (10 atoms, 4×4×4 k-mesh, with a search for the band edges over many further k-points): 7 s on 16 vCPUs (AMD EPYC).", "Together these used 5.6 vCPU-minutes.", "Of these, the runs added for a study of the band edges with spin–orbit coupling (methods run: r²SCAN+SOC) used 1.9 vCPU-minutes.", "A calculation may also rest on runs that weren't added for it."]}}